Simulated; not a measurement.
{"formula": "NbRuSb", "space_group": "F-43m", "property": "point defect", "of": {"defect": "N on Sb's site"}, "method": {"name": "r²SCAN supercell at one k-point, searched from several starting structures in PBEsol, corrected for its size, and set against HSE06's band edges", "program": "VASP 6.6.1, with our DFT code for the band edges and the permittivity, and pydefect 0.10.1 for the correction", "known_error": "This sort of defect wasn't checked systematically, but donors' levels deeper than 0.1 eV were 0.4 eV from measured ones on average, and anion vacancies' 0.6 eV; formation energies were 0.5 eV off for Schottky and Frenkel pairs, nearly all in halides, and a like calculation of neutral oxygen vacancies was 0.8 eV off."}, "notes": ["N₂ is taken as no richer than at 1000 K and 1 bar, and all else is at 0 K."], "caution": "Some of these results are doubtful; see the notes after them.", "values": {"host_band_gap_eV": 1.02, "stable_charges": [0, -1], "transition_levels": [{"charges": "0/-1", "above_valence_band_eV": 0.73, "below_conduction_band_eV": 0.29}], "formation_energy_with_fermi_level_at_valence_band_top_eV": {"+1": 6.46, "0": 6.35, "-1": 7.07}, "formation_energy_with_fermi_level_in_mid_gap_eV": 6.35, "growth_for_these_energies": {"favours_the_defect": "most", "chemical_potentials_from_elements_at_0_K_eV": {"N": -1.5, "Sb": -0.43}, "in_equilibrium_with": ["elemental Ru", "solid NbN from the Materials Project"]}, "unpaired_electrons": {"0": 0, "-1": 1}, "capture_of_a_carrier": {"charge_before": -1, "captures": "hole", "zero_phonon_line_eV": 0.73, "relaxation_energy_eV": 0.3, "mean_phonon_energy_meV": 16, "huang_rhys_factor": 18.4, "classical_barrier_to_nonradiative_capture_eV": 0.16, "emission_peak_if_radiative_eV": 0.43, "emission_width_at_300_K_eV": 0.3}}, "structure": {"cell": {"a": 6.162}, "sites": [["Nb", "4a", 0, 0, 0], ["Ru", "4c", 0.25, 0.25, 0.25], ["Sb", "4b", 0.5, 0.5, 0.5]], "relaxed_in": "r²SCAN", "starting_structure": "a calculated one from the Materials Project"}, "ground_state": {"method": "r²SCAN", "program": "our DFT code", "energy_above_hull_meV_per_atom": 0, "magnetic_order": "none"}, "notes_on_the_results": {"notes": ["Charges from +2 to −2 were calculated, in a supercell of 48 atoms whose images lie 10.7 Å apart. There, at one mean-value k-point, away from Γ, VASP relaxed 16 defect structures with PBEsol, and then, with r²SCAN, the best at each charge that the defect held. A relaxation stops, often at its first step in the second functional, once it is predicted to gain under 4 meV more in the first or 8 meV in the second, and that gain is counted. One that runs out of steps may have up to 50 meV left. The size correction (after Kumagai and Oba) uses a static permittivity of 35.", "Aligned by the mean electrostatic potential, HSE06's valence-band top lies 0.29 eV below r²SCAN's, and its conduction-band bottom 0.17 eV above r²SCAN's, whose gap is 0.55 eV with the supercell's settings. These values leave out spin–orbit coupling, which narrows the ground state's gap by 0.02 eV. Unless it is said below, a deep level stays put while those edges move, so its depth changes by that edge's shift.", "No positive state was found to be stable in the gap (though the crossing (+1/0) lies only 0.11 eV inside the valence band).", "At a charge of 0, it has 4 Ru at 2.51 to 2.56 Å and 6 Nb at 2.98 to 3.02 Å, where Sb had 4 Ru at 2.67 Å and 6 Nb at 3.08 Å. At a charge of −1, with one unpaired electron, it has 5 Nb at 1.98 to 3.26 Å and 2 Ru at 2.10 Å, where Sb had 4 Ru at 2.67 Å and 6 Nb at 3.08 Å (of which 1 Nb is now 4.17 Å away and 2 Ru are now 3.52 Å away), and lies 1.2 Å off the site.", "At a charge of +2 it or the atoms near it can rearrange, but the best such structure that was found misses being stable by 0.20 eV where it comes nearest: it has 3 Ru at 2.17 to 2.30 Å and 3 Nb at 2.63 to 2.71 Å, where Sb had 4 Ru at 2.67 Å and 6 Nb at 3.08 Å (of which 3 Nb are now 3.54 to 3.64 Å away and 1 Ru is now 3.44 Å away), and lies 0.7 Å off the site.", "At a charge of −1 the defect can capture a hole from the valence-band top, which frees 0.73 eV. The atoms then move, by 5.6 amu^½ Å in mass-weighted distance, and give 0.30 eV to phonons, so the emission peaks at 0.43 eV. Of that relaxation, 0.03 eV is the correction for the cell's size, mostly for the ions' polarisation beyond it. The motion and its forces are only those within the cell. By the forces that set off that motion, the phonons' mean energy is 16 meV, and so the Huang–Rhys factor is 18. That makes the band 0.16 eV wide at half its height in the cold, and 0.30 eV at 300 K. The two states' parabolas cross 0.16 eV up, which is the classical barrier to capture without light. Any error in HSE06's gap passes into these energies. Stiff modes rule the phonons' mean energy, so the Huang–Rhys factor is a lower bound. In our tests in GaN, this method's emission peaks were 0.15 to 0.9 eV too low.", "These numbers aren't settled, and are only for information. With the Fermi level at the valence-band top, the formation energy came out at 6.54 eV at a charge of +2 and 8.24 eV at −2.", "At a charge of +1, where it isn't stable, the last carriers may be the band's own, which only so small a cell holds near the defect. An electron that might trap itself beside it wasn't sought. Only the nearest neighbours are listed, so longer bonds may be left out.", "The remaining notes are on the crystal's structure and ground state.", "Without spin–orbit coupling, a narrow gap in r²SCAN of a compound of Sb, Te, Hg or Tl can be too wide as well as too narrow."]}, "run_times": {"this_property": ["Our DFT code, r²SCAN single point (3 atoms, 6×6×6 k-mesh): 6 s on 4 vCPUs (AMD EPYC).", "Our DFT code, HSE06 single point with band energies (3 atoms, 6×6×6 k-mesh, bands at 3 k-points): 20 s on 16 vCPUs (AMD EPYC).", "Our DFT code, r²SCAN single point with band energies (3 atoms, 7×7×7 k-mesh, bands at 4 k-points): 5 s on 4 vCPUs (AMD EPYC).", "Our DFT code, r²SCAN DFPT Γ-point phonons, permittivity and Born charges with their ground state (3 atoms, 6×6×6 k-mesh, further k-points of its own for the field's response): 14 s on 4 vCPUs (AMD EPYC).", "pydefect, finite-size charge corrections, 19 runs: 2 to 3 s each on 4 vCPUs (Intel Xeon), summing to 42 s.", "Its runs, timed or not, include those on the perfect crystal, and any on an element, but not those behind its hull of competing phases."]}}